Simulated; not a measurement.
{"formula": "Sr2Nb2O7", "space_group": "Cmcm", "property": "phonon spectrum", "method": {"name": "harmonic phonons by finite displacements in r²SCAN", "program": "Our DFT code for the forces and phonopy 4.13 for the interpolation, with our own scripts for the force constants and sums", "known_error": "In our tests of r²SCAN, 11 of 136 crystals with a measured structure had an imaginary mode, and in 7 crystals whose lowest mode was at 20i to 73i cm⁻¹, VASP's lay within 9 cm⁻¹ of it."}, "notes": ["The force constants are from frozen waves at 6 distinct wavevectors, on a superlattice that is at least 7 Å across. One 10.5 Å across wasn't run, since it might have passed our limits on one calculation's memory, time or number of runs.", "The LO–TO splitting is from Born charges and ε∞ found by perturbation theory in our DFT code with r²SCAN.", "The optical frequencies at Γ are without the shift of the longitudinal modes.", "The zone's boundary is listed only where a wave doubles the cell.", "The dispersion's lines are in the reciprocal axes of the conventional cell, and run from Γ up to the wave that doubles the primitive cell. A point with * is interpolated, which is least sure for the lowest branches, and can make a real mode imaginary. At ζ = 0 the longitudinal modes have their shift for that direction. On a superlattice under 10 Å across, a low mode with * can be off by half or more, as one was in our test of HfVGe.", "A negative frequency is an imaginary one.", "Wavevectors q are in the reciprocal axes of the conventional cell. After ≡ comes the shortest equivalent one.", "The remaining notes are on the crystal's structure and ground state.", "The gap in r²SCAN is typically 20 to 30% too narrow, by our tests."], "caution": "Some of these results are doubtful; see the notes after them.", "values": {"has_imaginary_modes": true, "most_imaginary_frequency_cm-1": -84, "most_imaginary_at": "q = (1/2, 1/2, 0)", "highest_frequency_cm-1": 885, "optical_frequencies_at_gamma_cm-1": [-61, 26, 33, 45, 62, 66, 77, 85, 92, 103, 106, 117, 120, 122, 124, 127, 135, 137, 137, 158, 164, 202, 207, 211, 218, 227, 231, 231, 243, 244, 250, 255, 265, 295, 304, 306, 315, 325, 328, 332, 340, 354, 365, 368, 393, 428, 433, 448, 457, 497, 501, 528, 539, 558, 580, 598, 606, 667, 701, 797, 834, 854, 858], "highest_longitudinal_frequency_at_gamma_cm-1": 859, "frequencies_at_zone_boundary_cm-1": {"q = (1/2, 1/2, 0)": [-84, -39, 33, 56, 79, 84, 84, 104, 110, 114, 118, 128, 131, 133, 133, 140, 143, 144, 162, 166, 172, 179, 181, 202, 218, 219, 229, 235, 240, 250, 260, 260, 279, 285, 289, 325, 334, 342, 343, 359, 362, 382, 392, 396, 398, 424, 426, 427, 441, 460, 460, 476, 481, 513, 579, 581, 586, 593, 679, 680, 683, 684, 838, 849, 881, 885], "q = (1, 0, 0) ≡ (0, 1, 0)": [-50, 22, 25, 32, 34, 48, 51, 55, 70, 71, 80, 92, 94, 97, 114, 117, 120, 120, 131, 138, 143, 148, 156, 186, 202, 207, 210, 217, 232, 232, 235, 238, 245, 250, 258, 263, 288, 309, 310, 319, 325, 325, 345, 348, 354, 375, 393, 413, 433, 438, 461, 466, 495, 503, 528, 540, 558, 580, 596, 669, 700, 745, 835, 836, 855, 859], "q = (1/2, 1/2, 1/2)": [20, 20, 70, 70, 82, 82, 101, 101, 105, 105, 116, 116, 124, 124, 143, 143, 152, 152, 174, 174, 199, 199, 205, 205, 236, 236, 249, 249, 263, 263, 270, 270, 285, 285, 330, 330, 342, 342, 358, 358, 379, 379, 391, 391, 406, 406, 419, 419, 434, 434, 461, 461, 477, 477, 589, 589, 600, 600, 657, 657, 710, 710, 861, 861, 868, 868], "q = (0, 0, 1/2)": [42, 42, 71, 71, 88, 88, 96, 96, 106, 106, 112, 112, 115, 115, 119, 119, 144, 144, 154, 154, 169, 169, 183, 183, 207, 207, 218, 218, 219, 219, 232, 232, 266, 266, 281, 281, 288, 288, 321, 321, 328, 328, 342, 342, 347, 347, 395, 395, 404, 404, 456, 456, 505, 505, 518, 518, 540, 540, 643, 643, 779, 779, 803, 803, 852, 852], "q = (1, 0, 1/2) ≡ (0, 1, 1/2)": [42, 42, 69, 69, 87, 87, 102, 102, 108, 108, 111, 111, 112, 112, 119, 119, 146, 146, 154, 154, 167, 167, 183, 183, 201, 201, 218, 218, 219, 219, 239, 239, 264, 264, 281, 281, 290, 290, 321, 321, 325, 325, 342, 342, 348, 348, 396, 396, 404, 404, 453, 453, 505, 505, 522, 522, 540, 540, 642, 642, 778, 778, 804, 804, 851, 851]}, "dispersion_cm-1": {"(ζ, 0, 0)": {"ζ = 0": [-61, 0, 0, 0, 26, 33, 54, 66, 77, 85, 92, 103, 104, 106, 117, 120, 124, 127, 127, 135, 137, 158, 164, 202, 207, 211, 218, 227, 231, 231, 243, 244, 245, 250, 265, 295, 304, 306, 315, 319, 325, 328, 340, 354, 365, 368, 393, 428, 428, 433, 448, 457, 497, 518, 528, 539, 580, 598, 606, 667, 701, 787, 797, 834, 854, 858], "ζ = 1/2*": [-84, -40, 34, 57, 78, 79, 88, 104, 110, 114, 118, 128, 131, 133, 133, 141, 142, 144, 163, 166, 173, 180, 180, 202, 218, 220, 231, 233, 238, 250, 260, 261, 278, 285, 289, 325, 334, 342, 343, 359, 362, 382, 392, 396, 398, 424, 426, 427, 441, 460, 460, 476, 481, 513, 579, 581, 586, 593, 679, 680, 683, 684, 838, 849, 881, 885], "ζ = 1": [-50, 22, 25, 32, 34, 48, 51, 55, 70, 71, 80, 92, 94, 97, 114, 117, 120, 120, 131, 138, 143, 148, 156, 186, 202, 207, 210, 217, 232, 232, 235, 238, 245, 250, 258, 263, 288, 309, 310, 319, 325, 325, 345, 348, 354, 375, 393, 413, 433, 438, 461, 466, 495, 503, 528, 540, 558, 580, 596, 669, 700, 745, 835, 836, 855, 859]}, "(0, ζ, 0)": {"ζ = 0": [-61, 0, 0, 0, 26, 33, 45, 62, 66, 77, 85, 92, 103, 117, 120, 122, 123, 124, 127, 137, 137, 152, 158, 164, 202, 211, 214, 218, 227, 231, 231, 243, 244, 250, 255, 265, 295, 304, 306, 315, 328, 332, 340, 354, 358, 368, 393, 415, 428, 448, 452, 469, 497, 501, 528, 539, 558, 580, 598, 667, 701, 745, 834, 838, 854, 859], "ζ = 1/2*": [-56, 16, 19, 25, 33, 35, 47, 62, 65, 76, 77, 95, 100, 108, 117, 118, 120, 122, 131, 140, 142, 143, 158, 177, 202, 211, 211, 217, 231, 232, 232, 241, 245, 250, 257, 264, 291, 307, 308, 317, 326, 328, 343, 352, 354, 372, 393, 414, 430, 442, 457, 468, 496, 502, 528, 539, 558, 580, 597, 668, 701, 745, 834, 837, 854, 859], "ζ = 1": [-50, 22, 25, 32, 34, 48, 51, 55, 70, 71, 80, 92, 94, 97, 114, 117, 120, 120, 131, 138, 143, 148, 156, 186, 202, 207, 210, 217, 232, 232, 235, 238, 245, 250, 258, 263, 288, 309, 310, 319, 325, 325, 345, 348, 354, 375, 393, 413, 433, 438, 461, 466, 495, 503, 528, 540, 558, 580, 596, 669, 700, 745, 835, 836, 855, 859]}, "(0, 0, ζ)": {"ζ = 0": [-39, 0, 0, 0, 33, 45, 62, 66, 77, 84, 92, 103, 106, 117, 120, 122, 123, 127, 135, 137, 137, 158, 164, 172, 202, 207, 213, 218, 231, 231, 243, 244, 250, 255, 265, 295, 295, 306, 315, 325, 328, 332, 340, 354, 365, 365, 368, 393, 428, 433, 448, 457, 497, 501, 528, 551, 558, 598, 606, 666, 701, 797, 810, 834, 854, 858], "ζ = 1/4*": [37, 38, 41, 63, 76, 80, 85, 87, 87, 96, 101, 110, 112, 120, 121, 122, 125, 129, 132, 147, 154, 154, 174, 184, 196, 197, 218, 223, 228, 236, 248, 248, 251, 265, 270, 273, 286, 290, 307, 324, 327, 346, 347, 352, 362, 368, 370, 376, 417, 424, 448, 458, 502, 503, 530, 535, 541, 553, 639, 657, 728, 803, 806, 823, 851, 855], "ζ = 1/2": [42, 42, 71, 71, 88, 88, 96, 96, 106, 106, 112, 112, 115, 115, 119, 119, 144, 144, 154, 154, 169, 169, 183, 183, 207, 207, 218, 218, 219, 219, 232, 232, 266, 266, 281, 281, 288, 288, 321, 321, 328, 328, 342, 342, 347, 347, 395, 395, 404, 404, 456, 456, 505, 505, 518, 518, 540, 540, 643, 643, 779, 779, 803, 803, 852, 852]}}, "density_of_states": {"bin_width_cm-1": 50, "percent_of_modes": [1, 9, 15, 10, 10, 9, 8, 7, 6, 4, 3, 4, 1, 2, 2, 1, 3, 3], "percent_imaginary": 0.5}, "mean_frequency_cm-1": null, "zero_point_energy_meV_per_atom": null, "vibrational_entropy_J_per_K_mol_atoms": null, "isochoric_heat_capacity_J_per_K_mol_atoms": null}, "measured": ["Measured on Sr2Nb2O7 (Cmc21): highest zone-centre phonon 864.9 cm⁻¹ (300 K, Raman scattering)."], "structure": {"cell": {"a": 3.968, "b": 27.192, "c": 5.706}, "sites": [["Sr", "4c", 0, 0.2881, 0.25], ["Sr", "4c", 0, 0.5528, 0.25], ["Nb", "4c", 0, 0.1608, 0.25], ["Nb", "4c", 0, 0.9444, 0.25], ["O", "4a", 0, 0, 0], ["O", "4c", 0, 0.4528, 0.25], ["O", "4c", 0, 0.6504, 0.25], ["O", "8f", 0, 0.0997, 0.0071], ["O", "8f", 0, 0.2072, 0.0117]], "relaxed_in": "r²SCAN", "starting_structure": "a guess, made by putting other elements into another crystal's structure, and relaxing or resizing it with learned potentials"}, "ground_state": {"method": "r²SCAN", "program": "our DFT code", "energy_above_hull_meV_per_atom": 6, "magnetic_order": "none"}, "notes_on_the_results": {"notes": ["There are imaginary modes at 3 of the 6 wavevectors that were calculated. The lowest calculated mode is 84i cm⁻¹ at q = (1/2, 1/2, 0). It has 93% of its kinetic energy on O. O moves furthest. So the crystal would distort at 0 K, unless zero-point motion prevents it. Heat can make such a structure stable, which harmonic phonons can't show.", "The sums over the modes don't count as values, since they need every mode to be real. With every imaginary mode, which is 0.5% of all, taken as a real one of the same size, the sums over the zone give a mean frequency of 325 cm⁻¹, a zero-point energy of 60.4 meV per atom, and at 298 K an entropy of 23.0 and a heat capacity of 19.8 J/(K·mol of atoms).", "The remaining notes are on the crystal's structure and ground state.", "The crystal lies 6 meV per atom above another structure of this formula, in space group Pna2_1."]}, "run_times": {"this_property": ["Our DFT code, r²SCAN single point (22 atoms, 120 k-points): 34 s on 4 vCPUs (AMD EPYC).", "Our DFT code, r²SCAN single point, 97 runs: from 16 s (22 atoms, 120 k-points) to 1.7 min (44 atoms, 60 k-points) on 16 vCPUs, summing to 72 min.", "Our DFT code, r²SCAN DFPT permittivity and Born charges with their ground state (22 atoms, 60 k-points, further k-points of its own for the field's response): 25 s on 16 vCPUs (AMD EPYC).", "phonopy, phonon spectrum and thermal properties from given force constants (22 atoms): 14 s on 4 vCPUs (Intel Xeon).", "phonopy, phonon density of states from given force constants (22 atoms): 4 s on 4 vCPUs (Intel Xeon).", "phonopy, phonon dispersion from given force constants (22 atoms): 1 s on 4 vCPUs (Intel Xeon).", "Together these used 19 vCPU-hours."]}}